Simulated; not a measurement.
{"formula": "Ba3Ag2Ge3", "space_group": "Cmcm", "property": "relaxed structure and formation energy", "method": {"name": "r²SCAN", "program": "dft", "known_error": "On alloys and other crystals with few anions or none in our tests, it missed measured formation enthalpies by 0.05 eV per atom and volumes by 1.5% on average. Its competing phases and elements may have used any of our builds. Put on one zero, their energies agreed within 0.13 meV per atom in nine of ten, but about one magnetic run in fifty ended in another state."}, "notes": ["A learned potential took the relaxation's first steps, and DFT finished it. No distortion of lower symmetry was looked for, except any that an order of spins or orbitals brings, so the crystal may be unstable against one.", "The hull is built from a list of measured and predicted phases of these elements, in the same method. Most of those were relaxed by a learned potential and then loosely by DFT, which in a few left the potential's cell as it was.", "In our tests the cohesive energies of 22 transition metals missed by 0.4 eV per atom on average, and a compound carries its elements' errors in proportion.", "The states at the Fermi level are averaged over about 0.1 eV.", "A label such as Ba1 counts that element's sites, in the structure's order.", "The formation energy is relative to bcc Ba, fcc Ag and diamond Ge.", "Our list of phases has no other structure of this formula, so none was compared."], "caution": "Some of these results are doubtful; see the notes after them.", "values": {"formation_energy_eV_per_atom": -0.514, "energy_above_hull_meV_per_atom": 49, "cohesive_energy_eV_per_atom": 3.45, "band_gap_eV": 0.0, "states_at_fermi_level_per_eV_per_atom": 0.57, "unenhanced_sommerfeld_coefficient_mJ_per_K2_per_mol_of_atoms": 1.35, "density_g_per_cm3": 5.89, "volume_Å3_per_atom": 29.79, "magnetic_order": "ferromagnetic", "kind_of_order_is_decided_in_this_method": false, "net_moment_μB_per_formula_unit": 0.53, "dimensions_of_bonding": 3, "is_polar": false, "nearest_neighbours_Å": {"Ge–Ge": 2.42, "Ag–Ge": 2.72, "Ba–Ag": 3.41, "Ba–Ge": 3.42}, "neighbours": {"Ba1": "4 Ag at 3.41 Å, 5 Ge (2 at 3.42, 2 at 3.43 and 1 at 3.54 Å) and 6 Ba (2 at 4.29 and 4 at 4.30 Å)", "Ba2": "7 Ge at 3.42 to 3.70 Å, 4 Ag (2 at 3.46, 1 at 3.51 and 1 at 3.59 Å) and 3 Ba (1 at 4.29 and 2 at 4.30 Å)", "Ag": "3 Ge (1 at 2.72 and 2 at 2.76 Å) and 6 Ba at 3.41 to 3.59 Å", "Ge1": "2 Ag at 2.72 Å (113° apart) and 7 Ba (2 at 3.42, 1 at 3.54 and 4 at 3.61 Å)", "Ge2": "1 Ge at 2.42 Å, 2 Ag at 2.76 Å and 6 Ba at 3.42 to 3.70 Å"}, "lowest_mixture_of_other_formulas": [{"formula": "Ba2AgGe3", "space_group": "Fddd", "share_of_atoms": 0.5, "formation_energy_eV_per_atom": -0.621, "structure_is_by_analogy": true}, {"formula": "BaAg2", "space_group": "P6/mmm", "share_of_atoms": 0.25, "formation_energy_eV_per_atom": -0.291, "structure_is_from": "the Materials Project"}, {"formula": "BaGe", "space_group": "Cmcm", "share_of_atoms": 0.25, "formation_energy_eV_per_atom": -0.719, "structure_is_from": "the Materials Project"}], "energy_above_that_mixture_meV_per_atom": 49}, "structure": {"cell": {"a": 4.74, "b": 12, "c": 16.762}, "sites": [["Ba", "4c", 0, 0.065, 0.25], ["Ba", "8f", 0, 0.3532, 0.0991], ["Ag", "8f", 0, 0.3552, 0.615], ["Ge", "4c", 0, 0.7701, 0.25], ["Ge", "8f", 0, 0.0782, 0.0458]], "relaxed_in": "r²SCAN", "before_relaxation": {"source": "a calculated one from the Alexandria database", "space_group": "Cmcm", "cell": {"a": 4.783, "b": 12.071, "c": 16.865}, "sites": [["Ba", "4c", 0, 0.0671, 0.25], ["Ba", "8f", 0, 0.3545, 0.0997], ["Ag", "8f", 0, 0.3532, 0.614], ["Ge", "4c", 0, 0.7728, 0.25], ["Ge", "8f", 0, 0.08, 0.0451]]}}, "notes_on_the_results": {"notes": ["The BaAg₂ in the mixture lies 7 meV per atom below a measured form, which is in space group Imma (COD 2009180).", "The magnetic order is undecided, since a rougher run with opposed spins, which are slight within the atomic spheres, ended near or below parallel spins and wasn't followed up. DFT often gives a metal weak moments that the real one lacks, so this one's may not be real."]}, "run_times": {"relaxation_and_ground_state": ["The learned potential PET-MAD, first guess at the structure, which DFT may not use (16 atoms): 9 s on 4 vCPUs (AMD EPYC).", "r²SCAN single point, 2 runs (16 atoms): 36 s (96 k-points, light settings) and 59 s (24 k-points, spin-polarised) on 4 vCPUs (Intel Xeon).", "r²SCAN single point, 8 runs (spin-polarised): from 17 s (16 atoms, 96 k-points, light settings) to 5.6 min (32 atoms, 48 k-points, light settings) on 16 vCPUs (Intel Xeon), summing to 11 min.", "r²SCAN relaxation (16 atoms, 96 k-points, spin-polarised, 6 steps): 1.7 min on 16 vCPUs (AMD EPYC).", "r²SCAN single point with band energies (16 atoms, 216 k-points, bands at 112 k-points, spin-polarised): 2.3 min on 16 vCPUs (Intel Xeon).", "Together these used 4.1 vCPU-hours."]}}